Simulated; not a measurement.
{"formula": "BaBeSiO4", "space_group": "Cm", "property": "electric field gradients and quadrupole couplings", "method": {"name": "r²SCAN", "program": "dft", "known_error": "In our tests on 74 crystals, 83 quadrupole couplings of various elements lay typically 10% from the measured ones, and within 25% four times in five, though small ones can be far off."}, "notes": ["The gradients are for atoms at rest. Vzz is the tensor's principal value of largest size. A coupling is the size of eQVzz/h, for the isotope's tabulated quadrupole moment Q (Stone, IAEA, INDC(NDS)-0833, 2021). A site's number counts its element's sites in the structure's order.", "The remaining notes are on the crystal's structure and ground state.", "A real form can lie above another if it is made at high pressure or temperature. DFT can also misrank two forms, as r²SCAN puts rutile above anatase, and hcp Co above bcc.", "The gap in r²SCAN is typically 20 to 30% too narrow, by our tests."], "caution": "Some of these results are doubtful; see the notes after them.", "values": {"sites": {"Ba": {"Vzz_1e21_V_per_m2": 8.98, "asymmetry": 0.05, "isotope": "137Ba", "quadrupole_coupling_size_MHz": 51.2, "highest_NQR_line_MHz": 25.6}, "Be": {"Vzz_1e21_V_per_m2": 0.037, "asymmetry": 0.92, "isotope": "9Be", "quadrupole_coupling_size_MHz": 0.047, "highest_NQR_line_MHz": 0.027}, "Si": {"Vzz_1e21_V_per_m2": 0.32, "asymmetry": 0.77}, "O1": {"Vzz_1e21_V_per_m2": 5.59, "asymmetry": 0.12, "Vzz_axis": "towards a neighbouring Si", "isotope": "17O", "quadrupole_coupling_size_MHz": 3.46, "highest_NQR_line_MHz": 1.04}, "O2": {"Vzz_1e21_V_per_m2": 5.41, "asymmetry": 0.03, "Vzz_axis": "towards a neighbouring Si", "isotope": "17O", "quadrupole_coupling_size_MHz": 3.35, "highest_NQR_line_MHz": 1.01}, "O3": {"Vzz_1e21_V_per_m2": 5.66, "asymmetry": 0.0, "Vzz_axis": "towards a neighbouring Si", "isotope": "17O", "quadrupole_coupling_size_MHz": 3.5, "highest_NQR_line_MHz": 1.05}}}, "structure": {"cell": {"a": 8.804, "b": 5.241, "c": 5.024, "beta": 124.39}, "sites": [["Ba", "2a", 0, 0, 0], ["Be", "2a", 0.2711, 0, 0.7694], ["Si", "2a", 0.5198, 0, 0.5183], ["O", "2a", 0.3432, 0, 0.1457], ["O", "2a", 0.452, 0, 0.7595], ["O", "4b", 0.1458, 0.2491, 0.5878]], "relaxed_in": "r²SCAN", "starting_structure": "a calculated one from the Materials Project"}, "ground_state": {"method": "r²SCAN", "program": "dft", "energy_above_hull_meV_per_atom": 8, "magnetic_order": "none"}, "notes_on_the_results": {"notes": ["By Löwdin's projections, O1's p orbital along the axis of Vzz holds 1.61 electrons, and the two across it 1.76 each on average; O2's p orbital along the axis of Vzz holds 1.61 electrons, and the two across it 1.76 each on average; O3's p orbital along the axis of Vzz holds 1.61 electrons, and the two across it 1.76 each on average. These counts move charge from anions to cations, so they compare only between sites with like neighbours, and to about 0.03 electron. In our tests an imbalance of under 0.2 electron followed the gradient poorly.", "Where the asymmetry is near 1, Vzz's sign and axis say little.", "The remaining notes are on the crystal's structure and ground state.", "The crystal lies 8 meV per atom above another structure of this formula, one from our own calculations in space group P6_3."]}, "run_times": {"this_property": ["r²SCAN single point with electric field gradients (7 atoms, 392 k-points): 15 s on 4 vCPUs (AMD EPYC).", "r²SCAN single point (7 atoms, 392 k-points): 13 s on 4 vCPUs (AMD EPYC).", "Together these used 1.9 vCPU-minutes."]}}